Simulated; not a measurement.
{"material": "amorphous SiO₂/largely crystalline HfO₂ with an oxide layer of Sr, at 3.6×10¹⁴ cations/cm²", "family": "thinner and thicker dipole layers between amorphous silica and largely crystalline hafnia", "design": {"dopant": "Sr", "codopant": null, "share": 50, "cations": 4}, "added_cations_1e14_per_cm2": {"Sr": 3.63}, "method": "Learned potentials made this structure. NEP89 quenched the two films, and PET-MAD relaxed them, and then, with every mass set to 25 u, melted the middle of the stack at 5000 K, held it at 3200 K for 4.5 ps, cooled it to 1400 K in 9 ps and then to 100 K, and relaxed it. r²SCAN at 500 eV (PAW, Γ point, dipole correction) then relaxed it for up to 12 steps, towards 0.12 eV/Å. Atoms tagged 0 stayed where the potentials put them, and those tagged 2 moved as one body. The undoped stacks' and crystalline oxides' values were calculated beforehand in the DFT code, with the same PAW files. A threshold shift is the vacuum step of a blank, which is the same stack with a layer of HfO₂, less this stack's. The blank's layer has as many cations as this one. What HSE06 adds to the blank is taken from a blank with eight. No cell was tested for whether bonds still join the silica to the hafnia.", "check_against_measurements": "At this dose the method failed its check. With La, Al and Y, mean shifts from the blank were 0.165 V off, where predicting no shift gives 0.166, though the three came out in the measured order. From the stack with no layer, which wasn't the check's zero, they were 0.05 V off. The measured values were interpolated or scaled from other doses, and the other elements and quantities are unchecked at this one. Measured with Sr alone, in other stacks: the most negative of five caps of unknown dose (Kirsch et al., Applied Physics Letters, 2008), whose shifts were 0.25 to 0.6 V in size (Sivasubramani et al., VLSI Symposium 2007).", "limits": "There is no silicon channel, gate metal or fixed charge, and the layer was put at the interface by hand. The potentials have no explicit long-range electrostatics. PET-MAD's energies favour large dipoles more than r²SCAN's do, so it probably exaggerates differences between layers. The slab's free faces can set its gap. The melt's height is fixed by an assumed volume for each oxide, which the added thickness mostly repeats.", "note": "This is one small glass. Its step scatters from glass to glass by 0.6 to 1.2 V, depending on the layer, so only the mean of many is a prediction. A state's shares are as the DFT code divides it among the atoms, and another division would give other shares.", "zero_of_the_shifts": "The blank only adds HfO₂ to HfO₂, which should shift nothing, yet its vacuum step lies 0.21 ± 0.05 V from that of the stack with no layer, for an unknown cause. So the zero of these shifts is unsure by about that much, and those from the blank were mostly more negative than the measured ones.", "threshold_shift_of_all_cells_V": {"mean": -0.639, "standard_error": 0.076, "cells": 128, "mean_from_the_stack_with_no_layer": -0.425}, "r2SCAN": {"vacuum_step_hafnia_less_silica_eV": -1.557, "slab_gap_eV": 4.044, "highest_filled_state_shares": {"O": 0.92, "Si": 0.04, "Hf": 0.0, "Sr": 0.04}, "lowest_empty_state_shares": {"O": 0.56, "Si": 0.07, "Hf": 0.19, "Sr": 0.18}, "threshold_shift_V": -0.523, "largest_force_left_eV_per_angstrom": 0.642, "dopants": {"Sr": {"effective_coordination_number": 4.38, "oxygen_bond_angstrom": 2.485, "share_of_its_oxygens_on_Si": 0.59, "share_of_its_oxygens_on_Hf": 0.65}}, "Si_O_Si_bridges": 43, "oxygens_on_one_Si": 10, "O_O_bonds": 0}, "structure_from_the_learned_potentials": {"cell_angstrom": [10.5, 10.5, 28.0], "elements": "O O O O O Si O Si O O O O Si O Si O Si O Si O O O O Si O Si Si Si O Si O O O Si O Si Si O Si Si O O Si O O Si O Si O O O O O O O Si Si O O O O Si O O O O O O Si O O Si O Hf O O O O Hf Hf O O Hf O O Hf O O Hf O Hf O O O O O Hf O Hf O O O O O O O Hf O O O Hf Hf Hf O O Hf O Hf Hf O O O Hf Hf Hf O O O O O O Hf Hf Hf O O Hf O O O O O O Hf O Sr O Sr O Sr O Sr", "tags": "00010111010101100110000000010110111000000010110111001100010111111011110112222121121122112121222212112222122121122112121222111122211211121111121211111111", "positions_angstrom": [[1.98, 3.914, 8.039], [7.871, 2.614, 8.157], [5.545, 5.747, 6.661], [4.416, 7.671, 9.915], [4.013, 0.08, 6.081], [4.211, 9.638, 13.51], [1.746, 7.244, 15.155], [9.668, 5.365, 11.108], [9.98, 6.447, 5.279], [6.809, 5.057, 12.973], [4.756, 4.007, 8.429], [6.248, 0.648, 11.364], [0.583, 4.335, 8.769], [6.782, 8.584, 10.53], [3.452, 8.278, 11.091], [0.914, 9.46, 9.018], [7.845, 2.907, 6.542], [5.161, 9.778, 14.732], [1.954, 0.095, 9.623], [8.814, 4.104, 6.021], [8.344, 1.584, 5.706], [6.611, 7.559, 8.338], [1.002, 4.284, 5.625], [5.262, 9.753, 6.697], [1.362, 9.98, 6.505], [8.335, 0.04, 6.229], [10.143, 5.045, 6.12], [7.852, 0.705, 11.59], [5.351, 8.254, 6.073], [6.968, 6.327, 14.079], [2.612, 9.359, 13.781], [2.798, 0.661, 8.332], [8.7, 4.203, 10.453], [7.887, 8.082, 11.613], [4.53, 8.588, 12.32], [9.176, 7.733, 5.918], [5.084, 4.227, 6.859], [10.095, 8.07, 7.214], [2.203, 3.553, 6.451], [0.196, 9.522, 7.57], [6.27, 3.27, 6.291], [4.989, 9.603, 8.284], [5.004, 1.556, 11.842], [9.394, 0.018, 7.484], [8.552, 1.457, 10.36], [4.836, 3.65, 9.983], [2.123, 1.965, 6.146], [1.572, 8.863, 14.967], [8.495, 9.658, 11.981], [4.03, 0.685, 12.783], [6.756, 10.362, 6.568], [8.835, 9.25, 5.3], [2.276, 7.339, 11.508], [4.467, 4.725, 11.268], [10.26, 2.956, 8.941], [2.582, 0.539, 6.733], [6.294, 7.138, 6.791], [2.973, 9.765, 10.609], [7.734, 7.048, 6.11], [7.342, 7.585, 13.084], [4.242, 2.213, 10.53], [5.866, 4.175, 12.031], [8.893, 6.883, 11.076], [10.108, 5.027, 12.621], [1.236, 1.175, 10.513], [10.331, 5.324, 7.722], [6.389, 3.604, 10.562], [0.544, 5.199, 10.17], [8.764, 2.831, 9.516], [5.464, 2.806, 12.833], [3.7, 4.014, 6.043], [5.681, 8.446, 9.298], [1.954, 9.916, 16.155], [1.73, 7.384, 21.193], [5.228, 0.701, 22.721], [10.48, 1.014, 20.894], [5.227, 3.508, 22.659], [8.764, 2.466, 19.081], [8.731, 2.134, 21.188], [9.176, 0.067, 14.159], [1.933, 10.149, 18.807], [1.728, 0.701, 22.716], [3.483, 3.619, 18.353], [5.151, 7.531, 19.105], [5.231, 8.761, 22.667], [5.231, 7.385, 21.197], [0.023, 5.159, 16.77], [3.485, 7.642, 17.066], [3.481, 10.05, 22.292], [10.459, 7.676, 17.049], [10.482, 10.052, 22.29], [8.027, 0.317, 15.672], [3.479, 1.015, 20.901], [8.73, 5.949, 22.718], [5.225, 5.947, 22.721], [6.984, 8.793, 20.716], [1.568, 1.057, 17.371], [10.48, 6.267, 20.899], [8.701, 1.243, 17.346], [5.118, 9.883, 18.062], [1.728, 5.948, 22.714], [3.479, 6.268, 20.898], [1.726, 3.508, 22.653], [6.979, 6.269, 20.906], [1.761, 4.864, 18.649], [3.473, 3.538, 20.703], [10.477, 4.797, 22.283], [6.942, 7.36, 17.116], [10.479, 8.788, 20.713], [8.563, 4.975, 18.394], [10.49, 3.831, 18.496], [3.476, 4.798, 22.285], [5.228, 2.134, 21.192], [3.254, 2.168, 16.975], [7.29, 2.704, 16.852], [6.981, 10.051, 22.297], [5.213, 2.495, 19.034], [1.728, 2.133, 21.185], [6.809, 8.768, 18.614], [1.733, 8.759, 22.662], [8.728, 3.51, 22.657], [10.475, 3.539, 20.7], [1.736, 6.342, 17.148], [5.034, 6.413, 16.858], [0.121, 8.878, 18.64], [7.683, 10.484, 18.407], [6.978, 3.542, 20.706], [6.98, 1.019, 20.907], [8.731, 8.76, 22.67], [3.354, 5.1, 16.711], [10.253, 10.474, 17.567], [6.978, 4.799, 22.29], [6.921, 3.611, 18.593], [3.532, 8.899, 18.625], [8.77, 7.812, 18.982], [8.734, 0.702, 22.718], [8.845, 6.459, 17.068], [10.425, 1.501, 14.351], [5.432, 4.869, 18.089], [8.184, 5.936, 15.114], [10.486, 2.445, 17.033], [3.488, 8.792, 20.711], [1.679, 2.384, 19.029], [8.731, 7.387, 21.198], [0.113, 9.173, 14.297], [9.104, 3.601, 14.361], [1.714, 7.552, 18.977], [1.583, 0.857, 12.695], [5.583, 6.363, 14.908], [5.451, 0.983, 16.315], [8.192, 1.462, 12.96], [1.899, 5.882, 13.084]]}, "structure_after_r2SCAN": {"cell_angstrom": [10.5, 10.5, 28.0], "elements": "O O O O O Si O Si O O O O Si O Si O Si O Si O O O O Si O Si Si Si O Si O O O Si O Si Si O Si Si O O Si O O Si O Si O O O O O O O Si Si O O O O Si O O O O O O Si O O Si O Hf O O O O Hf Hf O O Hf O O Hf O O Hf O Hf O O O O O Hf O Hf O O O O O O O Hf O O O Hf Hf Hf O O Hf O Hf Hf O O O Hf Hf Hf O O O O O O Hf Hf Hf O O Hf O O O O O O Hf O Sr O Sr O Sr O Sr", "tags": "00010111010101100110000000010110111000000010110111001100010111111011110112222121121122112121222212112222122121122112121222111122211211121111121211111111", "positions_angstrom": [[1.98, 3.914, 8.039], [7.871, 2.614, 8.157], [5.545, 5.747, 6.661], [4.388, 7.644, 9.847], [4.013, 0.08, 6.081], [4.126, 9.482, 13.462], [1.267, 7.313, 14.879], [9.6, 5.394, 11.074], [9.98, 6.447, 5.279], [6.53, 5.168, 12.808], [4.756, 4.007, 8.429], [6.414, 0.687, 11.661], [0.583, 4.335, 8.769], [6.732, 8.693, 10.472], [3.402, 8.234, 11.01], [0.914, 9.46, 9.018], [7.845, 2.907, 6.542], [4.889, 9.495, 14.821], [1.956, 0.092, 9.609], [8.814, 4.104, 6.021], [8.344, 1.584, 5.706], [6.611, 7.559, 8.338], [1.002, 4.284, 5.625], [5.262, 9.753, 6.697], [1.362, 9.98, 6.505], [8.335, 0.04, 6.229], [10.143, 5.045, 6.12], [8.044, 0.694, 11.611], [5.351, 8.254, 6.073], [6.486, 6.453, 13.862], [2.501, 9.284, 13.595], [2.798, 0.661, 8.332], [8.654, 4.195, 10.444], [7.81, 8.136, 11.555], [4.483, 8.492, 12.252], [9.176, 7.733, 5.918], [5.084, 4.227, 6.859], [10.095, 8.07, 7.214], [2.203, 3.553, 6.451], [0.196, 9.522, 7.57], [6.27, 3.27, 6.291], [4.989, 9.603, 8.284], [5.048, 1.482, 11.901], [9.394, 0.018, 7.484], [8.529, 1.42, 10.266], [4.77, 3.502, 9.938], [2.123, 1.965, 6.146], [1.379, 8.933, 14.725], [8.521, 9.627, 11.929], [4.078, 0.6, 12.862], [6.756, 10.362, 6.568], [8.835, 9.25, 5.3], [2.196, 7.306, 11.36], [4.215, 4.532, 11.185], [10.26, 2.956, 8.941], [2.582, 0.539, 6.733], [6.294, 7.138, 6.791], [2.964, 9.761, 10.603], [7.734, 7.048, 6.11], [7.061, 7.672, 12.949], [4.333, 1.999, 10.495], [5.647, 4.156, 11.988], [8.79, 6.89, 11.058], [10.073, 5.096, 12.589], [1.262, 1.219, 10.459], [10.331, 5.324, 7.722], [6.293, 3.589, 10.587], [0.498, 5.203, 10.164], [8.763, 2.831, 9.503], [5.33, 2.807, 12.874], [3.7, 4.014, 6.043], [5.654, 8.444, 9.27], [1.768, 9.99, 15.944], [0.972, 7.649, 20.736], [4.47, 0.966, 22.264], [9.722, 1.28, 20.437], [4.469, 3.773, 22.201], [8.0, 2.678, 18.687], [7.973, 2.399, 20.731], [9.242, 0.325, 14.398], [1.026, 10.502, 18.318], [0.97, 0.966, 22.259], [2.75, 3.862, 17.926], [4.446, 7.855, 18.649], [4.474, 9.026, 22.21], [4.473, 7.65, 20.74], [-0.643, 5.398, 16.454], [2.813, 7.85, 16.783], [2.723, 10.315, 21.835], [9.747, 7.95, 16.638], [9.724, 10.317, 21.833], [7.436, 0.72, 15.222], [2.722, 1.281, 20.443], [7.972, 6.214, 22.261], [4.467, 6.213, 22.263], [6.226, 9.058, 20.258], [0.869, 1.364, 16.708], [9.722, 6.533, 20.441], [7.99, 1.45, 17.03], [4.505, 10.256, 17.719], [0.97, 6.213, 22.257], [2.722, 6.533, 20.441], [0.968, 3.774, 22.196], [6.221, 6.534, 20.448], [1.058, 5.151, 18.34], [2.715, 3.803, 20.246], [9.719, 5.062, 21.826], [6.271, 7.634, 16.722], [9.722, 9.054, 20.255], [7.867, 5.136, 18.037], [9.788, 4.09, 18.144], [2.718, 5.063, 21.827], [4.471, 2.399, 20.734], [2.57, 2.438, 16.446], [6.491, 2.77, 16.554], [6.223, 10.316, 21.839], [4.44, 2.772, 18.604], [0.971, 2.398, 20.728], [6.092, 9.04, 18.183], [0.975, 9.024, 22.205], [7.971, 3.775, 22.2], [9.717, 3.804, 20.243], [1.046, 6.614, 16.877], [4.388, 6.691, 16.482], [-0.745, 9.281, 18.145], [7.642, 10.381, 18.198], [6.22, 3.807, 20.248], [6.222, 1.284, 20.45], [7.974, 9.026, 22.213], [2.664, 5.335, 16.372], [9.618, 10.63, 16.53], [6.22, 5.064, 21.832], [6.182, 3.857, 18.185], [2.748, 9.319, 18.122], [8.05, 7.903, 18.601], [7.977, 0.967, 22.26], [8.152, 6.699, 16.817], [10.718, 1.626, 14.635], [4.792, 5.169, 17.686], [7.606, 6.033, 14.96], [9.622, 2.723, 16.672], [2.731, 9.057, 20.254], [0.959, 2.661, 18.479], [7.973, 7.652, 20.741], [0.017, 9.394, 13.971], [8.989, 3.958, 14.395], [0.925, 7.931, 18.556], [1.518, 0.84, 12.62], [5.011, 6.45, 14.535], [4.743, 1.248, 15.717], [8.714, 1.534, 12.827], [1.92, 5.843, 12.976]]}, "run_times": ["melt and quench of 2 cells with the learned potential PET-MAD, 64 runs (152 atoms): 2,214 to 6,472 s each on 4 vCPUs (AMD EPYC, Intel Xeon).", "r²SCAN relaxation, 128 runs (152 atoms): 79 to 532 s each on 16 vCPUs (AMD EPYC, Intel Xeon).", "HSE06 single point, 4 runs (152 atoms): 392 to 471 s each on 16 vCPUs (AMD EPYC)."]}